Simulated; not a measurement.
{"formula": "Nb2Cr3Ru", "space_group": "P6_3/mmc", "property": "magnetic moments under pressure", "method": {"name": "r²SCAN, from cells of slightly less and more volume with the shape and atoms relaxed, at 0 K", "program": "dft", "known_error": "In our tests of r²SCAN on three strongly magnetic metals, the net moment's fall with pressure was within 12% of the measured one in two of them, but three times too small in YFe₂, and in 29 crystals whose d ln m/d ln V was 1 or more, another meta-GGA found no magnetic order in half, and typically differed by a factor of two in the rest."}, "notes": ["r²SCAN can give V, Cr or Mn moments that are too large, or that the real metal lacks, and may then make it far too soft. In one test, on ten metals in which a third or more of the atoms were of those elements and had at least 1 μB, three bulk moduli were 24 to 43% below the measured ones, and the rest within 18%.", "The remaining notes are on the crystal's structure and ground state.", "r²SCAN puts the magnetic metals Cr, Fe and Co too low in energy beside many of their compounds, so one that has been made can seem unstable, most of all where that element is among its competing phases.", "r²SCAN can give a metal moments that are too large, or that the real one lacks, and can choose the wrong order."], "caution": "The crystal's structure or ground state is in some doubt; see the notes after the results.", "structure": {"cell": {"a": 4.933, "c": 8.264}, "sites": [["Nb", "4f", "1/3", "2/3", 0.0615], ["Cr", "6h", 0.827, 0.654, 0.25], ["Ru", "2a", 0, 0, 0]], "relaxed_in": "r²SCAN", "starting_structure": "a calculated one from the Alexandria database"}, "values": {"log_moment_slope_with_log_volume": 6.2, "hydrostatic_bulk_modulus_GPa": 157}, "ground_state": {"method": "r²SCAN", "program": "dft", "energy_above_hull_meV_per_atom": 180, "magnetic_order": "antiferromagnetic"}, "notes_on_the_results": {"notes": ["With 2% less and more volume (steps of 0.02 in ln V), and the shape and atoms relaxed, in the same magnetic order, the pressure changes by +3.22 and −3.05 GPa, which is a bulk modulus of 157 GPa. Each 1% of volume changes a by 0.40% and c by 0.21%.", "The integral of the spin density's size, which is 0.98 μB per atom, changes by −13.56% when squeezed and by +11.26% when stretched, so d ln m/d ln V is 6.20.", "The remaining notes are on the crystal's structure and ground state.", "In its magnetic order, a distortion strains the crystal by up to 1.1% and shifts atoms by up to 0.05 Å, which is averaged out in the structure that is given."]}, "run_times": {"this_property": ["r²SCAN relaxation in a fixed cell, 9 runs (24 atoms, 240 k-points, spin-polarised): from 86 s (2 steps) to 3.5 min (5 steps) on 16 vCPUs, summing to 22 min."]}}